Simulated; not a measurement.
{"formula": "NaMnO2", "space_group": "C2/m", "property": "band gap", "method": {"name": "HSE06, without phonons or spin–orbit coupling", "program": "dft", "known_error": "In our tests on 44 magnetic insulators of 3d metals, HSE06 missed the measured gap, mostly an edge of absorption, by 0.7 eV on average, and was usually too wide."}, "notes": ["Whether the gap is direct is judged in the zone of the magnetic cell, which is twice as large as the crystal's primitive cell and folds its bands.", "Excitations within a partly filled d shell can absorb light far below this gap.", "The remaining notes are on the crystal's structure and ground state.", "r²SCAN+U can choose the wrong magnetic order, or give one to a crystal that really has none."], "structure": {"cell": {"a": 5.675, "b": 2.867, "c": 5.774, "beta": 113.26}, "sites": [["Na", "2a", 0, 0, 0], ["Mn", "2d", 0, 0.5, 0.5], ["O", "4i", 0.2059, 0, 0.7061]], "relaxed_in": "r²SCAN+U (U = 1.7 eV on Mn)", "starting_structure": "a measured one from the Crystallography Open Database"}, "values": {"band_gap_eV": 3.64, "gap_type": "indirect", "least_direct_gap_eV": 3.68, "sizes_of_the_largest_moments_within_atomic_spheres_μB": {"Mn": 3.32}}, "measured": ["Measured: ordered moment 2.92 μB (for Mn).", "Measured: ordered moment 2.92 μB (for Mn, neutron powder diffraction)."], "ground_state": {"method": "r²SCAN+U", "program": "dft", "energy_above_hull_meV_per_atom": 0, "band_gap_eV": 2.18, "magnetic_order": "antiferromagnetic"}, "run_times": {"this_property": ["HSE06 single point with band energies (8 atoms, 84 k-points, bands at 9 k-points, spin-polarised): 15 s on 16 vCPUs (AMD EPYC)."]}}